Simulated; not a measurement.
{"formula": "Sr2Au3Bi", "space_group": "Fmmm", "property": "orbital make-up of the electronic states", "method": {"name": "r²SCAN, with Löwdin's projections of the states", "program": "our DFT code", "known_error": "In our tests on 61 crystals, our DFT code and VASP agreed within 0.05 eV on a centre and 1 point on a share nine times in ten, but another choice of orbitals often changes a share by 10 to 60% of itself, and typically moves a centre by 0.1 eV, or by 0.3 for an early metal's d and 0.7 for a metal's p."}, "notes": ["Our DFT code projects the states on free atoms' orbitals, made orthogonal by Löwdin's method, and our own script averages over energy, so counts and shares are approximate.", "A shell's centre is the mean energy of the middle 80% of its filled states, over all its element's atoms, and its marks are the means around their 10% and 90% points. Its count includes its share of the bonds, so a formally empty shell has one too.", "Energies are from the Fermi level, and states are counted down to −12 eV, or −17 for Bi 6s and Bi 6p. A shell may have gaps between its marks, so its centre is a mean and needn't be a level. Weight in a distant band can pull a mark far out, and the centre too.", "Densities of states are of both spins, and are converged to about 5%, except beside narrow peaks and in dips. Those at the Fermi level are averaged over about 0.1 eV, so beside a steep edge they take in its tail.", "The rest of the states lies in shells that aren't named, such as most elements' outer s, or in no orbital, as between the atoms. Most metals' empty p shells aren't projected on, so their neighbours' counts and shares take in part of that weight.", "The empty d shell of Sr is projected on for the shares, and not for the counts.", "The d shell of Sr is wide enough to take in part of the neighbours' states, so its weight at the Fermi level can be too high.", "These states are calculated without spin–orbit coupling, which would split Au 5d and Bi 6p."], "structure": {"cell": {"a": 8.225, "b": 9.676, "c": 16.743}, "sites": [["Sr", "8f", 0.25, 0.25, 0.25], ["Sr", "8g", 0.235, 0, 0], ["Au", "8i", 0, 0, 0.1652], ["Au", "16m", 0, 0.2436, 0.0818], ["Bi", "8i", 0, 0, 0.3365]], "relaxed_in": "r²SCAN", "starting_structure": "a calculated one from the Alexandria database"}, "values": {"filled_shells": {"Au 5d": {"electrons_per_atom": 9.8, "centre_eV": -4.43, "lower_mark_eV": -5.6, "upper_mark_eV": -3.2}, "Bi 6s": {"electrons_per_atom": 1.9, "centre_eV": -11.14, "lower_mark_eV": -11.5, "upper_mark_eV": -6.1}, "Bi 6p": {"electrons_per_atom": 4.3, "centre_eV": -2.45, "lower_mark_eV": -5.3, "upper_mark_eV": -0.8}}, "states_at_the_fermi_level_per_eV_per_atom": 0.3, "mean_states_per_eV_per_atom_in_ranges_from_the_fermi_level": {"−1.5 to 0 eV": 0.4, "−0.3 to 0 eV": 0.17, "0 to 0.3 eV": 0.41, "0 to 1.5 eV": 0.39}, "shares_at_the_fermi_level_percent": {"Sr 4d": 36, "Bi 6p": 24, "Au 5d": 11, "Bi 6s": 1, "the rest": 29}, "states_at_the_fermi_level_per_eV_per_atom_of_its_element": {"Sr 4d": 0.32, "Au 5d": 0.065, "Bi 6s": 0.015, "Bi 6p": 0.43}}, "ground_state": {"method": "r²SCAN", "program": "our DFT code", "energy_above_hull_meV_per_atom": 34, "magnetic_order": "none"}, "notes_on_the_results": {"notes": ["Within 1.5 eV of the Fermi level the density of states, per eV and atom and averaged over about 0.1 eV, is highest (0.82) at −1.00 eV. It stays above half of that from −1.58 to −0.78 eV, which reaches beyond those 1.5 eV. Within 1.5 eV of the Fermi level it is lowest (0.081) at −0.35 eV."]}, "run_times": {"this_property": ["Our DFT code, r²SCAN single point with density of states, 2 runs (12 atoms, 6×6×6 k-mesh, 11×11×11 k-mesh for the density of states): 55 to 59 s each on 16 vCPUs (AMD EPYC).", "Of these, the runs added for the analysis of the shells (methods run: r²SCAN) used 15 vCPU-minutes.", "Of these, the runs added for the analysis of the Fermi level (methods run: r²SCAN) used 16 vCPU-minutes.", "A calculation may also rest on runs that weren't added for it."]}}